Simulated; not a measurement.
{"formula": "Sr5Si2N6", "space_group": "C2/m", "property": "effective masses", "method": {"name": "r²SCAN without spin–orbit coupling or phonons, as the bare bands' conductivity masses, averaged over each edge's carriers at 300 K", "program": "The DFT code and BoltzTraP2 26.3.1", "known_error": "In our tests against HSE06 with spin–orbit coupling, r²SCAN's mean masses were 8% off for the electrons of 12 semiconductors and 13% off for the holes of nine, which were mostly too light."}, "notes": ["A carrier's mass is the harmonic mean over directions.", "The distance to the next band is the least at one k-point, among the states within 0.1 eV of the edge.", "Coordinates of k are in the reciprocal axes of the conventional cell.", "The remaining notes are on the crystal's structure and ground state.", "The gap in r²SCAN is typically 20 to 30% too narrow, by our tests."], "values": {"electron_mass_mₑ": 0.47, "electron_masses_by_direction_mₑ": {"at 4° from the normal to the bc plane": 0.42, "along b": 0.45, "at 4° from c": 0.55}, "electron_density_of_states_mass_mₑ": 0.46, "effective_density_of_conduction_states_at_300_K_per_cm3": 7.8e+18, "conduction_bottom_at": "Γ", "distance_to_the_next_conduction_band_eV": 0.56, "hole_mass_mₑ": 2.2, "hole_masses_by_direction_mₑ": {"along b": 1.6, "at 28° from [101]": 1.8, "at 7° from [10−1]": 4.7}, "hole_density_of_states_mass_mₑ": 3.3, "effective_density_of_valence_states_at_300_K_per_cm3": 1.5e+20, "valence_top_at": "near k = (0.16, 1, 0.12)", "distance_to_the_next_valence_band_eV": 0.03}, "structure": {"cell": {"a": 6.623, "b": 10.349, "c": 12.771, "beta": 100.88}, "sites": [["Sr", "4g", 0, 0.1879, 0], ["Sr", "4h", 0, 0.2352, 0.5], ["Sr", "4i", 0.0945, 0, 0.7029], ["Sr", "8j", 0.0589, 0.3274, 0.7639], ["Si", "4i", 0.3334, 0, 0.4306], ["Si", "4i", 0.3533, 0, 0.9263], ["N", "4i", 0.3671, 0, 0.0677], ["N", "4i", 0.3932, 0, 0.5767], ["N", "8j", 0.2103, 0.1394, 0.3736], ["N", "8j", 0.247, 0.1417, 0.8648]], "relaxed_in": "r²SCAN", "starting_structure": "a guess, made by putting other elements into another crystal's structure, and relaxing or resizing it with learned potentials"}, "ground_state": {"method": "r²SCAN", "program": "dft", "energy_above_hull_meV_per_atom": 21, "magnetic_order": "none"}, "notes_on_the_results": {"notes": ["The remaining notes are on the crystal's structure and ground state.", "The crystal lies 21 meV per atom above another structure of this formula, one from the Materials Project in space group C2/c."]}, "run_times": {"this_property": ["r²SCAN single point with band energies, 5 runs (26 atoms, 32 k-points): from 14 s (bands at 44 k-points) to 31 s (bands at 320 k-points) on 16 vCPUs (AMD EPYC), summing to 2.1 min.", "r²SCAN single point with band energies, 2 runs (26 atoms, 32 k-points): 12 s (bands at 1 k-point) and 14 s (bands at 5 k-points) on 4 vCPUs (AMD EPYC).", "BoltzTraP2, band interpolation and Boltzmann transport (26 atoms, 6 bands, 561 irreducible k-points): 21 s on 4 vCPUs (AMD EPYC).", "Together these used 38 vCPU-minutes."]}}